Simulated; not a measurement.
{"material": "amorphous C₅₁Si₃₂N₁₇ at 2.909 g/cm³", "family": "covalent amorphous films", "design": {"base": "C", "second": "Si", "second_percent": 32, "third": "N", "third_percent": 17, "fourth": null, "fourth_percent": 0, "packing": 100}, "nominal_atomic_percent": {"C": 51.0, "N": 17.0, "Si": 32.0}, "method": "One cell of this glass, which learned potentials quenched from the melt and DFT then relaxed. One cell's values scatter about the glass's. Springs hindered gas molecules from forming while it was hot, and where there is Si they also hinder any O from bonding to C or H. The density is an input. So fast a quench leaves far more dangling bonds than a real film has, and the composition may really crystallise or unmix. VASP then calculated the cells in r²SCAN+rVV10 at one k-point, without spin. A cell counts as relaxed if no force is over 0.15 eV/Å. A learned potential proposes how the ions follow a strain or a field, and directions in which it slides are pinned. That can leave one cell's modulus a fifth too high. The moduli are Voigt's averages, an upper bound. Neighbours are counted within 0.4 Å of the sum of their covalent radii but not across four-membered rings, and their means are over the atoms other than hydrogen. The mean bond length averages each kind of bond's median, and leaves out bonds to hydrogen. The formation energy is from the elements' crystals and molecules, whose runs had their own cutoff and k-meshes, with no correction. The electrons' responses are plain r²SCAN's. The spectrum is of independent electrons on a finer mesh, with the empty bands raised by HSE06's shift. The index is at 633 nm, from ε∞ in a finite field, with that spectrum's dispersion. A defect's absorption can pull a cell's index below √ε∞.", "check_against_measurements": {"summary": "Against measurements on deposited films, at their measured densities, this method's mean error, and its root-mean-square error in a change, were: Young's modulus 15% high and 31% (9 cases, and 4 with no value); index 31% high and 76% (10 cases, and 7 with no value); dielectric constant κ 4% low and 23% (13 cases, and 1 with no value). Over amorphous materials of all sorts, they were 1% high and 2% for 50 bond lengths, and 1% high and 13% for 53 coordination numbers. The index did no better than predicting no change. No formation energy or thermal conductivity was compared.", "properties": {"Young's modulus": {"bar": "missed, with an error in a change of 31%, against a bar of 22% and 143% for predicting no change", "least_change_taken_as_resolved": "37%"}, "dielectric constant κ": {"bar": "missed, with an error in a change of 23%, against a bar of 15% and 40% for predicting no change", "least_change_taken_as_resolved": "27%"}, "mean bond length": {"bar": "missed, with an error in a change of 2.7% among films, against a bar of 2% and 22% for predicting no change", "least_change_taken_as_resolved": "4%"}, "mean coordination number": {"bar": "missed, with an error in a change of 13% (15% among films), against a bar of 10% and 69% for predicting no change", "least_change_taken_as_resolved": "17%"}}, "failed": {"refractive index": "an error in a change of 76%, against a bar of 3.5% and 18% for predicting no change"}}, "atoms_in_the_cell": {"C": 49, "N": 16, "Si": 31}, "density_g_per_cm3": 2.909, "youngs_modulus_gpa": 259.193, "mean_coordination": 3.562, "mean_bond_length_angstrom": 1.751, "formation_energy_ev_per_atom": 0.09, "pressure_gpa": 1.98, "bulk_modulus_gpa": 186.132, "shear_modulus_gpa": 102.213, "hse06_gap_between_levels_at_gamma_ev": 0.858, "failures": ["It gave no response to a field. Its ε∞ was very uneven or far too large, as a level in the gap can make it, and is left out."], "structure_from_the_learned_potential": {"cubic_cell_side_angstrom": 9.868, "positions_angstrom": {"C": [[2.927, 3.015, 7.354], [4.09, 8.558, 5.04], [4.281, 9.806, 5.879], [0.512, 3.089, 7.753], [5.616, 1.792, 3.575], [7.274, 9.048, 6.165], [1.755, 8.462, 4.103], [6.796, 1.124, 4.241], [6.252, 1.763, 6.919], [9.037, 8.196, 0.864], [8.056, 6.245, 3.946], [8.361, 7.156, 5.022], [4.675, 4.37, 8.514], [0.16, 7.61, 1.623], [6.962, 6.872, 9.641], [9.706, 0.855, 5.624], [2.749, 4.963, 0.9], [3.245, 8.445, 3.908], [2.396, 1.428, 4.907], [7.481, 4.474, 0.125], [1.519, 2.65, 5.387], [0.066, 2.185, 4.922], [2.526, 4.007, 9.628], [3.909, 2.308, 6.64], [7.565, 1.983, 7.577], [4.538, 6.871, 8.994], [1.823, 9.205, 7.209], [3.736, 7.292, 7.706], [6.593, 8.634, 2.479], [9.274, 6.038, 0.193], [9.253, 0.302, 2.339], [8.457, 7.237, 9.673], [3.621, 1.275, 5.686], [8.95, 3.281, 5.288], [3.35, 3.801, 8.551], [8.98, 9.354, 8.372], [5.409, 9.186, 1.759], [8.627, 7.815, 8.195], [8.862, 9.588, 0.965], [6.589, 5.562, 9.659], [8.507, 0.248, 9.61], [7.925, 8.484, 4.973], [8.843, 4.71, 0.151], [0.29, 6.257, 1.253], [5.858, 7.718, 9.039], [5.229, 2.614, 7.048], [1.585, 2.913, 6.887], [5.524, 3.919, 7.565], [5.113, 5.446, 9.425]], "N": [[6.467, 1.889, 0.936], [4.959, 6.517, 2.412], [8.156, 5.116, 7.047], [3.785, 9.731, 9.325], [5.634, 4.107, 2.17], [1.373, 1.243, 9.586], [9.769, 3.794, 0.663], [6.29, 4.065, 4.917], [5.933, 6.534, 6.342], [3.491, 3.636, 3.666], [3.087, 5.873, 5.171], [0.893, 6.536, 6.54], [1.257, 2.875, 2.466], [8.262, 3.295, 2.866], [0.966, 5.219, 3.873], [3.518, 1.477, 1.728]], "Si": [[1.002, 2.966, 9.49], [8.736, 3.456, 7.094], [2.353, 4.336, 4.678], [3.582, 9.204, 7.665], [7.011, 3.39, 1.487], [1.36, 9.764, 5.441], [1.854, 7.352, 7.828], [1.104, 4.649, 1.823], [6.6, 6.911, 2.909], [9.056, 6.597, 6.759], [2.799, 6.923, 0.279], [6.042, 0.407, 5.761], [5.477, 9.37, 9.72], [7.042, 1.235, 9.305], [5.218, 1.148, 1.967], [1.531, 6.679, 4.888], [3.987, 7.97, 2.241], [7.412, 2.817, 4.455], [2.582, 0.447, 0.68], [9.677, 2.074, 2.933], [2.718, 2.194, 3.079], [4.561, 5.17, 1.39], [9.059, 4.706, 3.995], [6.768, 7.749, 7.372], [1.01, 9.011, 2.425], [6.529, 4.953, 6.429], [4.277, 6.915, 5.97], [7.783, 9.586, 3.474], [5.17, 3.528, 3.727], [0.752, 0.338, 8.25], [8.47, 0.479, 6.864]]}}, "structure_relaxed_by_dft": {"cubic_cell_side_angstrom": 9.868, "positions_angstrom": {"C": [[2.942, 3.009, 7.344], [4.107, 8.56, 5.023], [4.217, 9.8, 5.894], [0.532, 3.182, 7.743], [5.529, 1.762, 3.625], [7.284, 9.053, 6.18], [1.753, 8.538, 4.096], [6.744, 1.138, 4.26], [6.236, 1.75, 6.94], [9.064, 8.182, 0.874], [8.042, 6.264, 3.928], [8.388, 7.189, 5.028], [4.686, 4.373, 8.478], [0.186, 7.604, 1.624], [6.983, 6.847, 9.679], [9.747, 0.905, 5.767], [2.771, 4.96, 0.884], [3.247, 8.419, 3.902], [2.385, 1.471, 4.899], [7.497, 4.419, 0.108], [1.508, 2.699, 5.384], [0.069, 2.205, 4.964], [2.565, 3.982, 9.617], [3.913, 2.312, 6.63], [7.547, 1.994, 7.605], [4.546, 6.854, 8.994], [1.803, 9.178, 7.208], [3.763, 7.286, 7.677], [6.551, 8.632, 2.474], [9.273, 6.009, 0.223], [9.221, 0.304, 2.361], [8.461, 7.214, 9.707], [3.619, 1.272, 5.651], [8.951, 3.318, 5.305], [3.377, 3.786, 8.532], [8.939, 9.327, 8.391], [5.356, 9.163, 1.74], [8.68, 7.807, 8.244], [8.845, 9.583, 0.981], [6.611, 5.536, 9.64], [8.508, 0.234, 9.634], [7.972, 8.514, 4.973], [8.848, 4.669, 0.156], [0.279, 6.22, 1.274], [5.882, 7.696, 9.034], [5.233, 2.639, 6.998], [1.587, 2.962, 6.876], [5.533, 3.935, 7.521], [5.129, 5.421, 9.406]], "N": [[6.438, 1.845, 0.973], [4.962, 6.477, 2.397], [8.175, 5.131, 7.065], [3.801, 9.755, 9.301], [5.648, 4.082, 2.163], [1.385, 1.243, 9.519], [9.785, 3.758, 0.655], [6.285, 4.049, 4.92], [5.965, 6.526, 6.316], [3.486, 3.658, 3.668], [3.088, 5.892, 5.146], [0.904, 6.555, 6.513], [1.237, 2.906, 2.505], [8.253, 3.272, 2.875], [0.941, 5.261, 3.908], [3.483, 1.505, 1.72]], "Si": [[1.026, 2.963, 9.464], [8.73, 3.47, 7.119], [2.327, 4.371, 4.669], [3.562, 9.189, 7.653], [7.025, 3.352, 1.491], [1.359, 9.783, 5.471], [1.869, 7.35, 7.788], [1.128, 4.621, 1.785], [6.607, 6.916, 2.902], [9.058, 6.619, 6.777], [2.853, 6.911, 0.262], [6.02, 0.366, 5.788], [5.476, 9.342, 9.73], [7.048, 1.235, 9.334], [5.166, 1.117, 1.995], [1.531, 6.719, 4.861], [3.967, 7.908, 2.226], [7.425, 2.81, 4.498], [2.582, 0.46, 0.649], [9.659, 2.069, 2.946], [2.705, 2.214, 3.093], [4.584, 5.142, 1.37], [9.037, 4.743, 4.021], [6.788, 7.732, 7.349], [0.995, 9.045, 2.417], [6.564, 4.958, 6.415], [4.323, 6.909, 5.938], [7.732, 9.583, 3.471], [5.165, 3.538, 3.719], [0.713, 0.392, 8.144], [8.426, 0.462, 6.896]]}}, "run_times": ["melt and quenches on learned NEPs in LAMMPS, and an anneal on PET-MAD-S 1.6, 6 runs (96 to 104 atoms): 3,031 to 7,478 s each on 4 vCPUs (AMD EPYC, Intel Xeon).", "r²SCAN+rVV10 relaxation in VASP, 5 runs (96 to 104 atoms): 294 to 382 s each on 16 vCPUs (AMD EPYC, Intel Xeon).", "r²SCAN response to a field in VASP, 2 runs (96 to 104 atoms): 1,110 to 1,178 s each on 16 vCPUs (AMD EPYC, Intel Xeon).", "r²SCAN+rVV10 force constants in VASP, 2 runs (96 to 104 atoms): 561 to 647 s each on 16 vCPUs (AMD EPYC).", "r²SCAN+rVV10 elastic constants in VASP, 5 runs (96 to 104 atoms): 437 to 980 s each on 16 vCPUs (AMD EPYC, Intel Xeon).", "HSE06 levels in VASP, 3 runs (96 to 104 atoms): 82 to 200 s each on 16 vCPUs (AMD EPYC, Intel Xeon).", "r²SCAN optical spectrum in VASP, 3 runs (96 to 104 atoms): 276 to 413 s each on 16 vCPUs (AMD EPYC, Intel Xeon).", "r²SCAN response to a field in VASP, with no result: 51 s on 16 vCPUs (AMD EPYC)."]}